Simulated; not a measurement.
{"formula": "Na2TlMnCl6", "space_group": "R3", "property": "effective masses", "method": {"name": "r²SCAN+U+rVV10 without spin–orbit coupling or phonons, as the bare bands' conductivity masses, averaged over each edge's carriers at 300 K", "program": "The DFT code and BoltzTraP2 26.3.1"}, "notes": ["A carrier's mass is the harmonic mean over directions.", "The distance to the next band is the least at one k-point, among the states within 0.1 eV of the edge.", "The moments are held in their order, which a real crystal may have lost at 300 K. Another order, even of nearly the same energy, can halve or double a heavy mass.", "Values are capped at 50 mₑ. A heavier mass is only rough, and the interpolation's noise can make it far too light.", "These masses can depend strongly on the U, and with the same U two codes differed by a quarter in one of our tests. Real carriers in such a crystal may hop as small polarons, which are left out.", "The remaining notes are on the crystal's structure and ground state.", "In our tests on five chlorides and bromides, the gap in r²SCAN with a U was up to 1.5 eV too narrow.", "r²SCAN+U+rVV10 can choose the wrong magnetic order, or give one to a crystal that really has none."], "caution": "Some of these results are doubtful; see the notes after them.", "structure": {"cell": {"a": 6.809, "c": 37.653}, "sites": [["Na", "3a", 0, 0, 0], ["Na", "3a", 0, 0, 0.2431], ["Na", "3a", 0, 0, 0.493], ["Na", "3a", 0, 0, 0.7414], ["Tl", "3a", 0, 0, 0.1472], ["Tl", "3a", 0, 0, 0.645], ["Mn", "3a", 0, 0, 0.3975], ["Mn", "3a", 0, 0, 0.897], ["Cl", "9b", 0.0034, 0.292, 0.4359], ["Cl", "9b", 0.016, 0.6722, 0.5369], ["Cl", "9b", 0.041, 0.358, 0.6135], ["Cl", "9b", 0.0474, 0.7098, 0.3567]], "relaxed_in": "r²SCAN+U+rVV10 (U = 1.7 eV on Mn)", "starting_structure": "a calculated one from the Alexandria database"}, "values": {"electron_mass_mₑ": 2.3, "electron_masses_by_direction_mₑ": {"in the ab plane": 1.5, "along c": "over 50"}, "electron_density_of_states_mass_mₑ": 1.8, "effective_density_of_conduction_states_at_300_K_per_cm3": 6.2e+19, "distance_to_the_next_conduction_band_of_its_spin_eV": 0.03, "hole_mass_mₑ": 5.4, "hole_masses_by_direction_mₑ": {"in the ab plane": 3.6, "along c": "over 50"}, "hole_density_of_states_mass_mₑ": 4.5, "effective_density_of_valence_states_at_300_K_per_cm3": 2.4e+20, "distance_to_the_next_valence_band_of_its_spin_eV": 0.27}, "ground_state": {"method": "r²SCAN+U+rVV10", "program": "dft", "energy_above_hull_meV_per_atom": 60, "magnetic_order": "antiferromagnetic"}, "notes_on_the_results": {"notes": ["Electrons: 1.51 mₑ in the ab plane and 1700 along c, with a harmonic mean of 2.26. Their density-of-states mass, with all bands and valleys, is 1.83 mₑ. At the edge's own wavevector, the next band of its spin lies 0.05 eV higher. Among the states within 0.1 eV of the edge, that vertical distance falls to about 0.03 eV.", "Holes: 3.59 mₑ in the ab plane and over 100000 along c, with a harmonic mean of 5.38. Their density-of-states mass, with all bands and valleys, is 4.45 mₑ. At the edge's own wavevector, the next band of its spin lies 0.43 eV lower. Among the states within 0.1 eV of the edge, that vertical distance falls to about 0.27 eV.", "The gap of these bands, 0.57 eV, is well under HSE06's, 1.07, but HSE06 can overstate the gaps of such compounds, so either may be the nearer.", "The real crystal may be a metal, without these band edges.", "The magnetic cell is twice as large as the crystal's primitive cell. That folds the bands, so the next band can be the same one, brought from another wavevector.", "The remaining notes are on the crystal's structure and ground state.", "The crystal's relaxation began in space group P1 with 10 atoms in the primitive cell, and ended within 0.03 Å of the higher symmetry of space group R3.", "Against the structure on which the magnetic orders were first compared, the lowest one's relaxation strains the crystal by up to 2.3% and shifts atoms by up to 0.33 Å."], "on_the_method": {"known_error": "We have no test on magnets or on bands as narrow as its holes', whose masses depend strongly on the functional and the U, and whose real carriers often hop as small polarons."}}, "run_times": {"this_property": ["r²SCAN+U+rVV10 single point with band energies, 8 runs (40 atoms, 48 k-points, spin-polarised): from 1.7 min (bands at 1 k-point) to 15 min (bands at 160 k-points) on 16 vCPUs, summing to 62 min.", "BoltzTraP2, band interpolation and Boltzmann transport (40 atoms, 8 bands, 294 irreducible k-points): 3 s on 4 vCPUs (AMD EPYC).", "Together these used 17 vCPU-hours."]}}